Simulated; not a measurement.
{"formula": "CsIn2CrCl6", "space_group": "Pmn2_1", "property": "Bader charges", "method": {"name": "r²SCAN+U+rVV10 (U = 1 eV on Cr), with Bader's analysis of the density", "program": "our DFT code", "known_error": "In our tests on over 100 crystals, our DFT code's and VASP's mean charges of an element differed by 0.01 e in the median, and by about 0.3 e at most, in perchlorates, where our DFT code's match a calculation with all the electrons."}, "notes": ["A Bader charge is not an oxidation state: in a salt it's usually smaller, and in an alloy it also counts how the atoms share the space.", "Our own script averages the atoms' charges, and gives any maximum of the density on a bond between two like atoms of a non-metal or metalloid to those atoms.", "The remaining notes are on the crystal's structure and ground state.", "In our tests on five chlorides and bromides, the gap in r²SCAN with a U was up to 1.5 eV too narrow.", "r²SCAN+U+rVV10 can choose the wrong magnetic order, or give one to a crystal that really has none."], "values": {"mean_charges_e": {"Cs": 0.86, "In": 0.78, "Cr": 1.66, "Cl": -0.68}, "mean_basin_volumes_Å3": {"Cs": 38.5, "In": 31.3, "Cr": 9.2, "Cl": 29.1}}, "structure": {"cell": {"a": 9.502, "b": 6.722, "c": 8.924}, "sites": [["Cs", "2a", 0, 0.2011, 0], ["In", "4b", 0.2476, 0.7242, 0.0181], ["Cr", "2a", 0, 0.7721, 0.5262], ["Cl", "2a", 0, 0.0778, 0.3903], ["Cl", "2a", 0, 0.4662, 0.6615], ["Cl", "4b", 0.1726, 0.6437, 0.3633], ["Cl", "4b", 0.1743, 0.8986, 0.687]], "relaxed_in": "r²SCAN+U+rVV10 (U = 1 eV on Cr)", "starting_structure": "a calculated one from the Alexandria database"}, "ground_state": {"method": "r²SCAN+U+rVV10", "program": "our DFT code", "energy_above_hull_meV_per_atom": 54, "magnetic_order": "antiferromagnetic"}, "notes_on_the_results": {"notes": ["The remaining notes are on the crystal's structure and ground state.", "The crystal's relaxation began in space group P2_1/c with 20 atoms in the primitive cell, and didn't keep that symmetry."]}, "run_times": {"this_property": ["Our DFT code, r²SCAN+U+rVV10 single point with Bader charges (40 atoms, 48 k-points, spin-polarised): 2.9 min on 16 vCPUs (Intel Xeon)."]}}